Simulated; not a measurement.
{"formula": "Ba2CaUO6", "space_group": "P2_1/c", "property": "surface energy and band edges", "of": {"face": "(0 1 0)", "termination": "O, with O at 0.28 Å and Ba2CaUO2 at 1.59 Å beneath it as cut"}, "method": {"name": "r²SCAN on a slab, with HSE06 for the band edges that are marked so", "program": "dft", "known_error": "In our tests on ten faces, ionisation energies were on average 0.4 eV off in HSE06 and 0.8 in r²SCAN, and up to 1.1 and 1.7 too low (MgO), and seven faces' affinities 0.3 and 0.4 eV off on average, and up to 0.9 and 1.2; the surface energy is untested."}, "notes": ["The band edges are the crystal's own, and leave out the face's states in the gap.", "The cut isn't flat, but goes round some atoms.", "The cut breaks 18.7 Ba–O (2.73 to 3.29 Å) and 7.5 Ca–O (2.33 Å) bonds per nm², for the two new faces together.", "The slab is bare and stoichiometric. A learned potential (PET-OMat) chose its cut and starting positions, from which r²SCAN relaxed it, with its middle held. A reconstruction may have been missed.", "The remaining notes are on the crystal's structure and ground state.", "Where empty 5f levels set the gap, that in r²SCAN can be far narrower than a hybrid functional's, and we haven't tested it against measurement.", "With spin–orbit coupling a gap in r²SCAN is usually too narrow, so it needn't be nearer the real one than the gap without."], "caution": "Some of these results are doubtful; see the notes after them.", "values": {"surface_energy_J_per_m2": 1.04, "ionisation_energy_eV": 5.86, "electron_affinity_eV": 3.41, "ionisation_energy_hse06_eV": 6.64, "electron_affinity_hse06_eV": 2.51, "gap_at_face_eV": 1.63, "filled_surface_states_above_valence_top_eV": 0.82, "tensile_surface_stress_averaged_over_directions_N_per_m": -0.4, "outer_atoms_move_out_from_slab_middle_A": {"O": -0.36}}, "structure": {"cell": {"a": 6.17, "b": 6.131, "c": 10.623, "beta": 125.37}, "sites": [["Ba", "4e", 0.2552, 0.0179, 0.7496], ["Ca", "2a", 0, 0, 0], ["U", "2d", 0.5, 0, 0.5], ["O", "4e", 0.1937, 0.012, 0.2649], ["O", "4e", 0.2792, 0.7141, 0.0367], ["O", "4e", 0.3271, 0.2402, 0.0396]], "relaxed_in": "r²SCAN", "starting_structure": "a calculated one from the Materials Project", "slab": {"atoms": 60, "thickness_A": 18.4, "surface_cell": {"a": 6.17, "b": 8.66, "gamma": 89.9}}}, "ground_state": {"method": "r²SCAN", "program": "dft", "energy_above_hull_meV_per_atom": 0, "magnetic_order": "none"}, "notes_on_the_results": {"notes": ["The band edges in HSE06 rest on its gap for the crystal, of 4.13 eV. Spin–orbit coupling, which is left out, may narrow this gap, as it does those of UO₃'s forms by 0.4 to 1.0 eV (Wei et al., 2025). Without it, HSE06's gaps for four of those are 0.3 to 1.3 eV wider than the measured ones.", "The surface stress isn't converged with thickness: a thinner slab gives -0.8 N/m.", "The values leave out spin–orbit coupling, which takes the crystal's gap from 2.45 to 2.15 eV, and can move both band edges."]}, "run_times": {"this_property": ["The learned potential PET-OMat, first guess at the structure, which DFT may not use (20 atoms): 8 s on 4 vCPUs (Intel Xeon).", "The learned potential PET-OMat, screening and relaxations of candidate slabs, 3 runs (at most 128 atoms): from 2.2 min (1 face) to 16 min (14 faces) on 16 vCPUs (AMD EPYC), summing to 20 min.", "r²SCAN single point, 7 runs (cell with vacuum): from 25 s (40 atoms, 12 k-points) to 53 s (60 atoms, 16 k-points) on 16 vCPUs (AMD EPYC), summing to 4.4 min.", "r²SCAN single point, 6 runs: from 14 s (20 atoms, 48 k-points) to 37 s (40 atoms, 4 k-points, cell with vacuum) on 4 vCPUs (AMD EPYC), summing to 2.5 min.", "r²SCAN relaxation in a fixed cell, 2 runs (40 atoms, cell with vacuum): 62 s (6 k-points, 6 steps) and 85 s (9 k-points, 7 steps) on 4 vCPUs (Intel Xeon 6975P-C).", "r²SCAN relaxation in a fixed cell, 4 runs (cell with vacuum): from 22 s (40 atoms, 6 k-points, 5 steps) to 67 s (60 atoms, 6 k-points, 8 steps) on 16 vCPUs (AMD EPYC), summing to 3.2 min.", "r²SCAN single point with band energies, 3 runs (60 atoms, cell with vacuum): from 75 s (12 k-points, bands at 16 k-points) to 84 s (16 k-points, bands at 20 k-points) on 16 vCPUs (AMD EPYC), summing to 4.0 min.", "r²SCAN single point with band energies, 2 runs (20 atoms, bands at 1 k-point): 16 s (36 k-points) and 16 s (24 k-points) on 4 vCPUs (AMD EPYC).", "HSE06 single point with band energies (20 atoms, 36 k-points, bands at 4 k-points): 3.5 min on 16 vCPUs (AMD EPYC).", "HSE06 single point, 3 runs (40 atoms, 4 k-points, cell with vacuum): 11 to 19 min each on 16 vCPUs (AMD EPYC), summing to 41 min.", "Together these used 21 vCPU-hours.", "These runs were for 3 cuts of its faces together."]}}